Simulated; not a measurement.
{"formula": "ScPd2Au", "space_group": "P4/mmm", "property": "optical response and colour of a metal", "method": {"name": "r²SCAN", "program": "dft", "known_error": "In our tests on 21 metals, its reflectance near 633 nm missed the measured one by 4 percentage points in the median, but by 19 to 28 in copper, TiN and AuAl₂, and in an earlier test by 38 in VN."}, "notes": ["The spectrum is that of independent particles, without local fields or spin–orbit coupling. The free electrons' damping isn't calculated, but taken as 0.1 eV. The transitions between bands are smeared by 0.1 eV, and their lifetimes, which would smooth peaks and dips, are left out.", "A reflectance is a flat surface's at normal incidence, and the colour is that of its mirror reflection in daylight. They and ε are means over polarisations. The film is free-standing and has that mean ε, and the sunlight is AM1.5G. The sphere is far smaller than the wavelength, and a value for a range is a mean over photon energy.", "r²SCAN puts the filled d bands of Au too high, so any transitions from them begin too low, in a true metal by some tenths of an eV.", "The lowest plasmon is taken as the first energy at which ε₁ rises through zero with an ε₂ under 2, or under 5 if that zero is sharp. The strongest peak of energy loss can lie far higher. Over 8 eV ε₁ often grazes zero, so the plasmon can be many eV wide, and another zero could have counted. Its energy hasn't been tested against measurement."], "values": {"unscreened_plasma_energy_of_free_electrons_eV": 2.84, "polarisation_of_plasmon_and_onset": "none, as they are those of the mean ε", "lowest_plasmon_eV": 10.79, "interband_onset_eV": null, "reflectance_percent": {"450 nm": 68, "550 nm": 60, "633 nm": 60, "650 nm": 59}, "permittivity_at_633_nm": {"ε1": 13, "ε2": 37}, "interband_ε2": {"0.5 eV": 2.7, "0.75 eV": 8.0, "1 eV": 20, "1.25 eV": 28, "1.5 eV": 38, "2 eV": 37, "3 eV": 15, "5 eV": 6.5}, "colour_CIELAB": {"L*": 83, "a*": 0, "b*": -5, "C*": 5}, "sunlight_absorbed_by_an_opaque_piece_percent": 42, "daylight_through_a_10_nm_film_percent": 11, "width_of_hyperbolic_range_eV": 0.0, "absorption_of_a_small_sphere_in_water_um2_per_um3": {"400 to 700 nm": 8.9, "700 to 1350 nm": 2.3}, "mean_interband_ε2_from_800_to_2500_nm": 20}, "structure": {"cell": {"a": 4.076, "c": 3.907}, "sites": [["Sc", "1a", 0, 0, 0], ["Pd", "2e", 0, 0.5, 0.5], ["Au", "1c", 0.5, 0.5, 0]], "relaxed_in": "r²SCAN", "starting_structure": "a calculated one from the Open Quantum Materials Database"}, "ground_state": {"method": "r²SCAN", "program": "dft", "energy_above_hull_meV_per_atom": 0, "magnetic_order": "none"}, "notes_on_the_results": {"notes": ["The free electrons' plasma energy is 2.84 eV (2.8 across c and 2.9 along c). The mean ε₁ first rises through zero at 0.46 eV, but with an ε₂ of 11 that is too damped to count as a plasmon. The lowest zero that is sharp, or has little loss, is the plasmon at 10.79 eV.", "Up to 8 eV, the mean ε₂ of the transitions between bands has local peaks of 38 at 1.6 eV, 15 at 3.8 eV and 4.4 at 7.1 eV. It is already over 1 at 0.3 eV, the lowest energy that is looked at, so no onset is given. A clear window, in which it stays under 1 just above the plasmon, is looked for only where the plasmon lies under 5 eV.", "At 633 nm, depending on the polarisation, it reflects 61% across c and 58% along c, a contrast of 3 points.", "Between 0.5 and 5 eV, a small sphere of it in water absorbs with its most prominent peak at 3.40 eV, where its cross-section for each volume is 34 μm² per μm³ and ε is −2.4 + 9.5i for the polarisation that absorbs most. By 5 eV that cross-section has risen further, to 85. The sphere's plasmon needs ε₁ near −3.5 and a small ε₂.", "From 2.33 eV to 2.57 eV, ε₁ is negative for one polarisation and positive for another, and that is the widest of several such stretches. But to count as hyperbolic it has to be larger in size than ε₂ in both, and no such range is 0.05 eV wide. Within that stretch it comes nearest at 2.45 eV, where ε is −8.1 + 35i across c and 8.9 + 39i along c."]}, "run_times": {"this_property": ["r²SCAN single point with independent-particle optics (4 atoms, 896 k-points, 36 empty bands): 14 min on 4 vCPUs (AMD EPYC)."]}}